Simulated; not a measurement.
{"formula": "Cs9GaO4", "space_group": "I4/mcm", "property": "surface energy and work function", "of": {"face": "(1 0 1)", "terminations": ["Cs, with Cs at 0.25 Å and Cs at 0.78 Å beneath it as cut", "Cs, with Cs at 0.53 Å and O at 0.63 Å beneath it as cut"]}, "method": {"name": "r²SCAN+rVV10 on a slab", "program": "dft"}, "notes": ["The cut breaks 9.1 Cs–Cs (4.02 to 5.28 Å) and 3.9 Cs–O (2.86 to 3.05 Å) bonds per nm², for the two new faces together.", "The slab's two sides differ, so its energy and stress are their means, and any pair of numbers is in the order of the terminations.", "The slab is bare and stoichiometric. A learned potential (PET-OMat) chose its cut and starting positions, from which r²SCAN+rVV10 relaxed it, with its middle held."], "caution": "Some of these results are doubtful; see the notes after them.", "values": {"mean_surface_energy_J_per_m2": null, "work_function_eV": null}, "structure": {"cell": {"a": 15.522, "c": 12.387}, "sites": [["Cs", "4c", 0, 0, 0], ["Cs", "8h", 0.0805, 0.5805, 0], ["Cs", "8h", 0.3371, 0.8371, 0], ["Cs", "16j", 0.2756, 0, 0.25], ["Ga", "4b", 0, 0.5, 0.25], ["O", "16l", 0.0689, 0.5689, 0.3406]], "relaxed_in": "r²SCAN+rVV10", "starting_structure": "a calculated one from the Open Quantum Materials Database", "slab": {"atoms": 56, "thickness_A": 19.4, "surface_cell": {"a": 12.6, "b": 12.6, "gamma": 104.0}}}, "ground_state": {"method": "r²SCAN+rVV10", "program": "dft", "energy_above_hull_meV_per_atom": 0, "magnetic_order": "ferromagnetic", "kind_of_order_is_decided_in_this_method": false}, "notes_on_the_results": {"notes": ["The slab, or the cell that it's set against, may not have kept the crystal's state of spins and orbitals. So its figures are unreliable, and none is given as a value.", "The remaining notes are on the crystal's structure and ground state.", "The magnetic order is undecided, since a rougher run with opposed spins, which are slight within the atomic spheres, ended near or below parallel spins and wasn't followed up. DFT often gives a metal weak moments that the real one lacks, so this one's may not be real."], "on_the_method": {"known_error": "None applies, since it gives no value."}}, "run_times": {"this_property": ["The learned potential PET-OMat, first guess at the structure, which DFT may not use (28 atoms): 9 s on 4 vCPUs (Intel Xeon).", "The learned potential PET-OMat, screening and relaxations of candidate slabs, 4 runs: from 75 s (at most 96 atoms, 1 face) to 6.6 min (at most 96 atoms, 12 faces) on 16 vCPUs (AMD EPYC), summing to 15 min.", "r²SCAN+rVV10 relaxation in a fixed cell, 5 runs (9 k-points, spin-polarised, cell with vacuum): from 2.4 min (28 atoms, 5 steps) to 23 min (56 atoms, 7 steps) on 16 vCPUs (AMD EPYC), summing to 64 min.", "r²SCAN+rVV10 single point, 6 runs (spin-polarised): from 2.8 min (28 atoms, 25 k-points, cell with vacuum) to 16 min (28 atoms, 180 k-points) on 16 vCPUs (AMD EPYC), summing to 46 min.", "r²SCAN+rVV10 single point, 2 runs (56 atoms, 25 k-points, spin-polarised, cell with vacuum): 10 to 18 min each on 32 vCPUs (AMD EPYC).", "Together these used 48 vCPU-hours.", "These runs were for 5 cuts of its faces together."]}}